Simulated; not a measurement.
{"formula": "Ca2Pd3GeSi4", "space_group": "P-4m2", "property": "optical response and colour of a metal", "method": {"name": "r²SCAN", "program": "dft", "known_error": "In our tests on 21 metals, its reflectance near 633 nm missed the measured one by 4 percentage points in the median, but by 19 to 28 in copper, TiN and AuAl₂, and in an earlier test by 38 in VN."}, "notes": ["The spectrum is that of independent particles, without local fields or spin–orbit coupling. The free electrons' damping isn't calculated, but taken as 0.1 eV. The transitions between bands are smeared by 0.1 eV, and their lifetimes, which would smooth peaks and dips, are left out.", "A reflectance is a flat surface's at normal incidence, and the colour is that of its mirror reflection in daylight. They and ε are means over polarisations. The film is free-standing and has that mean ε, and the sunlight is AM1.5G. The sphere is far smaller than the wavelength, and a value for a range is a mean over photon energy.", "The lowest plasmon is taken as the first energy at which ε₁ rises through zero with an ε₂ under 2, or under 5 if that zero is sharp. The strongest peak of energy loss can lie far higher. Over 8 eV ε₁ often grazes zero, so the plasmon can be many eV wide, and another zero could have counted. Its energy hasn't been tested against measurement."], "values": {"unscreened_plasma_energy_of_free_electrons_eV": 4.59, "least_unscreened_plasma_energy_over_polarisations_eV": 2.91, "polarisation_of_plasmon_and_onset": "across c", "lowest_plasmon_eV": 15.64, "interband_onset_eV": null, "reflectance_percent": {"450 nm": 47, "550 nm": 53, "633 nm": 57, "650 nm": 56}, "permittivity_at_633_nm": {"ε1": -4.3, "ε2": 17}, "interband_ε2": {"0.5 eV": 88, "0.75 eV": 46, "1 eV": 24, "1.25 eV": 21, "1.5 eV": 19, "2 eV": 16, "3 eV": 9.7, "5 eV": 6.9}, "plasmonic_quality_−ε1/ε2_at_633_nm": 0.25, "colour_CIELAB": {"L*": 78, "a*": 1, "b*": 7, "C*": 7}, "sunlight_absorbed_by_an_opaque_piece_percent": 39, "daylight_through_a_10_nm_film_percent": 31, "width_of_hyperbolic_range_eV": 0.0, "absorption_of_a_small_sphere_in_water_um2_per_um3": {"400 to 700 nm": 21, "700 to 1350 nm": 6.4}, "mean_interband_ε2_from_800_to_2500_nm": 35}, "structure": {"cell": {"a": 4.114, "c": 10.418}, "sites": [["Ca", "2g", 0, 0.5, 0.2558], ["Pd", "1a", 0, 0, 0], ["Pd", "2g", 0, 0.5, 0.6271], ["Ge", "1b", 0.5, 0.5, 0], ["Si", "1c", 0.5, 0.5, 0.5], ["Si", "1d", 0, 0, 0.5], ["Si", "2g", 0, 0.5, 0.8567]], "relaxed_in": "r²SCAN", "starting_structure": "a calculated one from the Alexandria database"}, "ground_state": {"method": "r²SCAN", "program": "dft", "energy_above_hull_meV_per_atom": 75, "magnetic_order": "none"}, "notes_on_the_results": {"notes": ["The free electrons' plasma energy is 4.59 eV (5.2 across c and 2.9 along c). The plasmon is given for light polarised across c, where the crystal conducts best. That polarisation's ε₁ first rises through zero at 5.15 eV, but with an ε₂ of 5.7 that is too damped to count as a plasmon. The lowest zero that is sharp, or has little loss, is the plasmon at 15.64 eV.", "For light polarised across c, the ε₂ of the transitions between bands is already over 1 at 0.3 eV, the lowest energy that is looked at, so no onset is given. A clear window, in which it stays under 1 just above the plasmon, is looked for only where the plasmon lies under 5 eV.", "At 633 nm, depending on the polarisation, it reflects 60% across c and 50% along c, a contrast of 10 points.", "The absorption of a small sphere of it in water has no strong, clear peak between 0.5 and 5 eV, but rises to 67 μm² per μm³ by 5 eV. The sphere's plasmon needs ε₁ near −3.5 and a small ε₂.", "From 2.39 eV to 3.75 eV, ε₁ is negative for one polarisation and positive for another, and that is the widest of several such stretches. But to count as hyperbolic it has to be larger in size than ε₂ in both, and no such range is 0.05 eV wide. Within that stretch it comes nearest at 2.60 eV, where ε is −3.5 + 10i across c and 1.4 + 13i along c."]}, "run_times": {"this_property": ["r²SCAN single point with independent-particle optics (10 atoms, 384 k-points, 192-point k-mesh for the optics, 132 bands, k·p interpolation between the k-points): 87 s on 4 vCPUs (AMD EPYC)."]}}